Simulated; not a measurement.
{"formula": "VO2", "space_group": "P-1", "property": "electric field gradients and quadrupole couplings", "method": {"name": "r²SCAN+U (U = 1 eV on V)", "program": "dft", "known_error": "In our tests on 74 crystals, none a known magnet or with a U, 83 quadrupole couplings lay typically 10% from the measured ones, but small ones can be far off, and in four salts with nearly degenerate d orbitals Fe's Mössbauer splittings were mostly 1.6 to 3 times too large."}, "notes": ["The gradients are for atoms at rest. Vzz is the tensor's principal value of largest size. A coupling is the size of eQVzz/h, for the isotope's tabulated quadrupole moment Q (Stone, IAEA, INDC(NDS)-0833, 2021). A site's number counts its element's sites in the structure's order.", "The gradients are those of the magnetic state, whose order, uneven filling of the orbitals or slight distortion can give a site a gradient or an asymmetry that the structure's symmetry forbids. Where it makes a site's atoms differ, the largest is given. An NQR line leaves out the hyperfine field of that order, which would split it.", "The remaining notes are on the crystal's structure and ground state.", "In our tests on oxides, the gap in r²SCAN with a U missed measured ones by 0.5 eV on average, and was about as often too wide as too narrow.", "r²SCAN+U can choose the wrong magnetic order, or give one to a crystal that really has none."], "caution": "Some of these results are doubtful; see the notes after them.", "structure": {"cell": {"a": 4.871, "b": 5.202, "c": 5.893, "alpha": 90.4, "beta": 72.68, "gamma": 81.96}, "sites": [["V", "2i", 0.0187, 0.2447, 0.3624], ["V", "2i", 0.36, 0.1929, 0.7783], ["O", "2i", 0.2098, 0.3853, 0.5842], ["O", "2i", 0.2324, 0.9114, 0.7907], ["O", "2i", 0.2593, 0.8814, 0.3419], ["O", "2i", 0.2585, 0.3275, 0.0594]], "relaxed_in": "r²SCAN+U (U = 1 eV on V)", "starting_structure": "a calculated one from the Alexandria database"}, "values": {"sites": {"V1": {"Vzz_1e21_V_per_m2": -7.7, "asymmetry": 0.35, "Vzz_axis": "towards a neighbouring O", "isotope": "51V", "quadrupole_coupling_size_MHz": 9.69, "highest_NQR_line_MHz": 2.05}, "V2": {"Vzz_1e21_V_per_m2": -2.3, "asymmetry": 0.96, "Vzz_axis": "at 76° to its shortest bond (to O)", "isotope": "51V", "quadrupole_coupling_size_MHz": 2.89, "highest_NQR_line_MHz": 0.558}, "O1": {"Vzz_1e21_V_per_m2": 2.91, "asymmetry": 0.83, "isotope": "17O", "quadrupole_coupling_size_MHz": 1.8, "highest_NQR_line_MHz": 0.491}, "O2": {"Vzz_1e21_V_per_m2": 2.96, "asymmetry": 0.48, "isotope": "17O", "quadrupole_coupling_size_MHz": 1.83, "highest_NQR_line_MHz": 0.528}, "O3": {"Vzz_1e21_V_per_m2": -3.98, "asymmetry": 0.85, "isotope": "17O", "quadrupole_coupling_size_MHz": 2.46, "highest_NQR_line_MHz": 0.668}, "O4": {"Vzz_1e21_V_per_m2": 2.77, "asymmetry": 0.07, "isotope": "17O", "quadrupole_coupling_size_MHz": 1.71, "highest_NQR_line_MHz": 0.514}}}, "ground_state": {"method": "r²SCAN+U", "program": "dft", "energy_above_hull_meV_per_atom": 30, "magnetic_order": "antiferromagnetic"}, "notes_on_the_results": {"notes": ["By Löwdin's projections, V1's d orbitals hold 3.22 electrons, and dxy + dx²−y² − (dxz + dyz)/2 − dz² is −0.66, with z along the axis of Vzz; V2's d orbitals hold 3.21 electrons, and dxy + dx²−y² − (dxz + dyz)/2 − dz² is −0.07, with z along the axis of Vzz. These counts move charge from anions to cations, so they compare only between sites with like neighbours, and to about 0.03 electron. A positive imbalance makes Vzz more positive, but uneven p orbitals, which aren't counted, often outweigh it.", "Where the asymmetry is near 1, Vzz's sign and axis say little.", "The remaining notes are on the crystal's structure and ground state.", "The crystal lies 30 meV per atom above another structure of this formula, one from our own calculations in space group P2_1/c.", "Another structure of this formula, a measured one (COD 3000344) in space group P2_1/c, lies 21 meV per atom below the crystal.", "The electrons with a U may settle in several states, and this is the lowest that a search found in this cell."]}, "run_times": {"this_property": ["r²SCAN+U single point with electric field gradients (24 atoms, 162 k-points, spin-polarised): 53 s on 16 vCPUs (AMD EPYC).", "r²SCAN+U single point (24 atoms, 162 k-points, spin-polarised): 63 s on 16 vCPUs (AMD EPYC).", "Together these used 31 vCPU-minutes."]}}